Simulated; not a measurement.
{"formula": "La2IrPt4Ga3", "space_group": "P-4m2", "property": "relaxed structure and formation energy", "method": {"name": "r²SCAN", "program": "our DFT code", "known_error": "On alloys and other crystals with few anions or none in our tests, it missed measured formation enthalpies by 0.05 eV per atom and volumes by 1.5% on average. Its competing phases and elements may have used any of our builds. Put on one zero, their energies agreed within 0.13 meV per atom in nine of ten, but about one magnetic run in fifty ended in another state."}, "notes": ["A learned potential took the relaxation's first steps, and DFT finished it. No distortion of lower symmetry was looked for, except any that an order of spins or orbitals brings, so the crystal may be unstable against one.", "The values with spin–orbit coupling rest on a further run, with no atom moved. All the others leave it out. In our tests on six compounds, our DFT code and VASP differed by 0.01 eV per atom on average in the coupling's effect on the formation energy.", "The hull is built from a list of measured and predicted phases of these elements, in the same method. Most of those were relaxed by a learned potential and then loosely by DFT, which in a few left the potential's cell as it was.", "In our tests the cohesive energies of 22 transition metals missed by 0.4 eV per atom on average, and a compound carries its elements' errors in proportion.", "The states at the Fermi level are averaged over about 0.1 eV.", "A label such as Pt1 counts that element's sites, in the structure's order.", "The formation energy is relative to double hcp La, fcc Ir, fcc Pt and α-Ga.", "Our list of phases has no other structure of this formula, so none was compared."], "values": {"formation_energy_eV_per_atom": -0.905, "energy_above_hull_meV_per_atom": 113, "cohesive_energy_eV_per_atom": 5.53, "band_gap_eV": 0.0, "states_at_fermi_level_per_eV_per_atom": 0.71, "unenhanced_sommerfeld_coefficient_mJ_per_K2_per_mol_of_atoms": 1.67, "density_g_per_cm3": 12.56, "volume_Å3_per_atom": 19.29, "magnetic_order": "none", "formation_energy_with_spin_orbit_eV_per_atom": -0.893, "band_gap_with_spin_orbit_eV": 0.0, "states_at_fermi_level_with_spin_orbit_per_eV_per_atom": 0.7, "dimensions_of_bonding": 3, "is_polar": false, "nearest_neighbours_Å": {"Pt–Ga": 2.48, "Ir–Pt": 2.64, "La–Pt": 3.14}, "neighbours": {"La": "8 Pt (4 at 3.14 and 4 at 3.53 Å), 6 Ga (4 at 3.28 and 2 at 3.40 Å) and 2 Ir at 3.40 Å", "Ir": "4 Pt at 2.64 Å, 4 Ga at 2.95 Å and 4 La at 3.40 Å [distorted cuboctahedron]", "Pt1 and Pt2": "4 Ga at 2.53 Å, 4 Pt at 2.95 Å and 4 La at 3.53 Å [distorted cuboctahedron]", "Pt3": "3 Ga (1 at 2.48 and 2 at 2.64 Å), 2 Ir at 2.64 Å and 4 La at 3.14 Å", "Ga1": "4 Pt at 2.64 Å, 4 Ir at 2.95 Å and 4 La at 3.40 Å [distorted cuboctahedron]", "Ga2": "5 Pt (1 at 2.48 and 4 at 2.53 Å) and 4 La at 3.28 Å"}, "lowest_mixture_of_other_formulas": [{"formula": "LaIrPt2Ga2", "space_group": "C2/m", "share_of_atoms": 0.6, "formation_energy_eV_per_atom": -0.949, "structure_is_from": "our own calculations"}, {"formula": "LaPt2Ga", "space_group": "Pnma", "share_of_atoms": 0.4, "formation_energy_eV_per_atom": -1.121, "structure_is_from": "Alexandria"}], "energy_above_that_mixture_meV_per_atom": 113}, "structure": {"cell": {"a": 4.175, "c": 11.069}, "sites": [["La", "2g", 0, 0.5, 0.2425], ["Ir", "1a", 0, 0, 0], ["Pt", "1c", 0.5, 0.5, 0.5], ["Pt", "1d", 0, 0, 0.5], ["Pt", "2g", 0, 0.5, 0.8535], ["Ga", "1b", 0.5, 0.5, 0], ["Ga", "2g", 0, 0.5, 0.6292]], "relaxed_in": "r²SCAN", "before_relaxation": {"source": "a calculated one from the Alexandria database", "space_group": "P-4m2", "cell": {"a": 4.185, "c": 11.221}, "sites": [["La", "2g", 0, 0.5, 0.2399], ["Ir", "1a", 0, 0, 0], ["Pt", "1c", 0.5, 0.5, 0.5], ["Pt", "1d", 0, 0, 0.5], ["Pt", "2g", 0, 0.5, 0.8518], ["Ga", "1b", 0.5, 0.5, 0], ["Ga", "2g", 0, 0.5, 0.6298]]}}, "notes_on_the_results": {"notes": ["No lower state came from starting with parallel or opposed spins."]}, "run_times": {"relaxation_and_ground_state": ["The learned potential PET-MAD, first guess at the structure, which DFT may not use (10 atoms): 13 s on 4 vCPUs (AMD EPYC).", "Our DFT code, r²SCAN single point, 8 runs (10 atoms): from 7 s (200 k-points, light settings) to 19 s (64 k-points, spin-polarised) on 4 vCPUs (AMD EPYC), summing to 1.8 min.", "Our DFT code, r²SCAN single point, 3 runs (20 atoms, spin-polarised, light settings): from 15 s (100 k-points) to 33 s (128 k-points) on 16 vCPUs (AMD EPYC), summing to 69 s.", "Our DFT code, r²SCAN relaxation (10 atoms, 196 k-points, 5 steps): 21 s on 4 vCPUs (AMD EPYC).", "Our DFT code, r²SCAN relaxation (10 atoms, 432 k-points, 4 steps): 16 s on 16 vCPUs (AMD EPYC).", "Our DFT code, r²SCAN single point with band energies (10 atoms, 256 k-points, bands at 115 k-points): 9 s on 16 vCPUs (AMD EPYC).", "Our DFT code, r²SCAN single point with density of states (10 atoms, 147 k-points, 1,176-point k-mesh for the density of states): 13 s on 16 vCPUs (AMD EPYC).", "Our DFT code, r²SCAN+SOC single point with density of states (10 atoms, 147 k-points, 1,176-point k-mesh for the density of states): 31 s on 16 vCPUs (AMD EPYC).", "Together these used 46 vCPU-minutes."]}}